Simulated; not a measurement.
{"property": "charge levels of a point defect", "host": "β-Si₃N₄", "formula": "Si3N4", "space_group": "P6_3/m", "defect": "C on a site of Si", "symbol": "C_Si", "method": "The defects' values and the gaps are calculated by DFT, and not measured. The main ones are the hybrid HSE06's, with PBE0's and r²SCAN's beside them where those were obtained. The program is the DFT code, a plane-wave PAW code, at 420 eV, with one mean-value k-point in each supercell. In every functional the cell is held at r²SCAN's lattice, and the host's sites and the distances between them are r²SCAN's. At each charge r²SCAN relaxed many starts in the small cell (sites, bonds made or broken, spins and random moves), and the best of those in the main cell. HSE06 then relaxed the best few at the charges that might be stable, with further starts where a carrier might settle on one atom. PBE0, whose gap is wider, relaxed HSE06's lowest states again. Charged cells have Kumagai and Oba's correction (Phys. Rev. B 89, 195205), by our own code, with the static permittivity. Band edges are the perfect crystal's in the same functional, a hybrid's from a coarse mesh plus r²SCAN's change to a fine one, and they aren't shifted to the measured gap. As a check of the size, r²SCAN's lowest structures were relaxed again in the large cell. There is no spin–orbit coupling, dispersion term or vibrational energy. Each run's spin is collinear and fixed. Open shells with no net spin were tried only on dangling bonds in a covalent crystal, or where some moments had turned over by themselves. Holes on separate anions were mostly tried only with parallel spins, so their net spin is undecided.", "known_error": "Against 60 measured levels of pairs, most of them in Si and none a deep one in an oxide, this method's HSE06 missed by 0.09 eV on average and by at most 0.42, so close levels or spins may be in the wrong order, and 14 of the 60 came out metastable or at or beyond a band's edge. Against 18 measured binding energies HSE06 missed by 0.21 eV on average and by at most 0.74, nearly always binding too strongly. Other functionals' values weren't checked against measurements. Levels in wide-gap oxides and nitrides are probably less sure, since they move with the share of exact exchange. The large cell moved about 95% of r²SCAN's levels and bindings by 0.09 eV or less, though it tends to move a layered host's further. Searching 61 defects again, with three times the random moves, found a lower state in HSE06 for 5 of them, by 0.2 to 0.5 eV, and at 7 of 183 stable charges.", "definitions": "Each charge has the lowest sites, shape and spin that were found for it, so a level may join states on unlike sites. Levels are thermodynamic. Stable charges, structures and unlabelled values are HSE06's. A level at or just beyond an edge is of a localised state, and may lie inside the real gap, above all where HSE06's is too narrow. Another functional's values are for the same charges, from its own valence band, and may lie outside its own gap. They're left out where no such state was obtained in it, or its lowest isn't counted. A state isn't counted if a carrier has over 30% of its weight spread on the far half of the atoms, so shallow, hydrogen-like levels are missing, and such a donor or acceptor shows as charged across the gap. Nor is one in which the host breaks down at an extreme charge, by joining its anions with more holes than the parts bring or by further atoms leaving their sites, though most that have a milder charge's shape do count, as do most pairs with v_O at +2. Such states weren't searched in full. A state's energy is its cell's less the perfect cell's, with its electrons exchanged at the valence band's top and no reservoir for its atoms. Its nearest atoms are in Å from its middle. An atom's moment is the spin in its share of the cell, which can be a neighbour's dangling bond's. A small v is a vacancy.", "notes_with_values_in_HSE06_unless_they_name_another_method": ["Some of these results are doubtful; see the notes after them."], "band_gap_eV": {"HSE06": 5.78, "PBE0": 6.54, "r2SCAN": 4.99}, "stable_charges_in_HSE06": [1, 0, -2, -4], "charge_transition_levels": [{"transition": "(+1/0)", "above_valence_band_eV": {"HSE06": 0.44, "PBE0": 0.82, "r2SCAN": -0.01, "r2SCAN_in_the_large_cell": -0.01}, "below_conduction_band_in_HSE06_eV": 5.33}, {"transition": "(0/-2)", "above_valence_band_eV": {"HSE06": 4.26, "PBE0": 4.64, "r2SCAN": 3.59, "r2SCAN_in_the_large_cell": 3.6}, "below_conduction_band_in_HSE06_eV": 1.52}, {"transition": "(-2/-4)", "above_valence_band_eV": {"HSE06": 5.4, "PBE0": 5.79, "r2SCAN": 4.72, "r2SCAN_in_the_large_cell": 4.73}, "below_conduction_band_in_HSE06_eV": 0.38}], "levels_of_metastable_charges_between": [{"transition": "(0/-1)", "above_valence_band_eV": {"HSE06": 4.32, "PBE0": 4.7, "r2SCAN": 3.55, "r2SCAN_in_the_large_cell": 3.55}, "below_conduction_band_in_HSE06_eV": 1.46}, {"transition": "(-1/-2)", "above_valence_band_eV": {"HSE06": 4.2, "PBE0": 4.59, "r2SCAN": 3.63, "r2SCAN_in_the_large_cell": 3.65}, "below_conduction_band_in_HSE06_eV": 1.58}, {"transition": "(-2/-3)", "above_valence_band_eV": {"HSE06": 5.41, "PBE0": 5.8, "r2SCAN": 4.66, "r2SCAN_in_the_large_cell": 4.7}, "below_conduction_band_in_HSE06_eV": 0.36}, {"transition": "(-3/-4)", "above_valence_band_eV": {"HSE06": 5.39, "PBE0": 5.77, "r2SCAN": 4.77, "r2SCAN_in_the_large_cell": 4.75}, "below_conduction_band_in_HSE06_eV": 0.39}], "states": [{"method": "HSE06", "charge": 1, "stable_for_fermi_levels_eV": [0.0, 0.44], "net_spin_μB": 1, "structure": "One C lies 0.67 Å from a 4-fold site of Si, with 3 N at 1.37 to 1.40 Å. Its largest moments, in μB, are 0.78 on N.", "energy_eV": {"HSE06": 390.74}, "of_which_Kumagai_Oba_correction_eV": 0.145, "nearest_atoms": ["C 0.00 0.00 0.00", "N -1.36 0.13 0.00", "N 0.69 0.01 -1.22", "N 0.69 0.01 1.22", "N -0.19 -2.51 0.00"], "next_state_found": {"method": "HSE06", "higher_by_eV": {"HSE06": 0.41}, "net_spin_μB": 1, "structure": "One C lies on a 4-fold site of Si, with 4 N at 1.49 to 1.66 Å. Its largest moments, in μB, are 0.71 on N."}}, {"method": "HSE06", "charge": 0, "stable_for_fermi_levels_eV": [0.44, 4.26], "net_spin_μB": 0, "structure": "One C lies on a 4-fold site of Si, with 4 N at 1.52 to 1.53 Å.", "energy_eV": {"HSE06": 391.182}, "of_which_Kumagai_Oba_correction_eV": 0, "nearest_atoms": ["C 0.00 0.00 0.00", "N -1.38 -0.62 0.00", "N 0.75 -0.41 1.27", "N 0.75 -0.41 -1.27", "N -0.17 1.52 0.00"]}, {"method": "HSE06", "charge": -1, "stable_for_fermi_levels_eV": null, "net_spin_μB": 1, "structure": "One C lies 0.50 Å from a 4-fold site of Si, with 3 N at 1.44 to 1.46 Å. Its largest moments, in μB, are 0.63 on C.", "energy_eV": {"HSE06": 395.499}, "of_which_Kumagai_Oba_correction_eV": 0.269}, {"method": "HSE06", "charge": -2, "stable_for_fermi_levels_eV": [4.26, 5.4], "net_spin_μB": 0, "structure": "One C lies 0.90 Å from a 4-fold site of Si, with 3 N at 1.50 to 1.52 Å and 1 Si at 1.95 Å.", "energy_eV": {"HSE06": 399.697}, "of_which_Kumagai_Oba_correction_eV": 0.933, "nearest_atoms": ["C 0.00 0.00 0.00", "N 1.18 -0.72 0.58", "N -1.09 -0.81 -0.64", "N 0.20 1.36 -0.65", "Si 0.27 -0.15 1.92"]}, {"method": "HSE06", "charge": -3, "stable_for_fermi_levels_eV": null, "net_spin_μB": 1, "structure": "One C lies 0.93 Å from a 4-fold site of Si, with 2 N at 1.45 Å and 1 Si at 1.94 Å. Of the host's other atoms, these have drawn together: N–Si from 3.11 to 1.89 Å. Its largest moments, in μB, are 0.68 on C.", "energy_eV": {"HSE06": 405.109}, "of_which_Kumagai_Oba_correction_eV": 1.999}, {"method": "HSE06", "charge": -4, "stable_for_fermi_levels_eV": [5.4, 5.78], "net_spin_μB": 0, "structure": "One C lies between the sites, with 2 N at 1.52 to 1.53 Å and 2 Si at 1.87 to 1.88 Å. A 4-fold site of Si is empty, 1.36 Å from the C. Of the host's other atoms, these have drawn apart: Si–N from 1.74 to 2.69 Å.", "energy_eV": {"HSE06": 410.496}, "of_which_Kumagai_Oba_correction_eV": 3.423, "nearest_atoms": ["C -0.01 -0.63 -0.25", "N 1.36 -0.45 0.39", "N -1.41 -0.31 0.28", "Si 1.04 -2.13 0.17", "Si 0.09 0.28 -1.89", "N 0.11 1.68 1.87", "N 0.43 1.81 -1.41", "Si -2.23 -0.89 -1.15"], "next_state_found": {"method": "HSE06", "higher_by_eV": {"HSE06": 0.31}, "net_spin_μB": 0, "structure": "One C lies between the sites, with 1 N at 1.33 Å and 2 Si at 1.83 to 2.00 Å. A 4-fold site of Si is empty, 2.38 Å from the C."}}, {"method": "HSE06", "charge": -5, "stable_for_fermi_levels_eV": null, "net_spin_μB": 1, "structure": "One Si lies between the sites, with 3 N at 1.67 to 1.78 Å and 1 C at 1.81 Å. One C lies between the sites, with 1 N at 1.39 Å and 3 Si at 1.81 to 2.19 Å. A 4-fold site of Si is empty, 1.55 Å from the Si and 1.51 Å from the C. A 4-fold site of Si is empty, 1.71 Å from the Si and 2.95 Å from the C. The two empty sites are 2.91 Å apart. Those two atoms are 1.81 Å apart. Of the host's other atoms, these have drawn together: N–Si from 3.11 to 1.94 Å. Its largest moments, in μB, are 0.60 on C and 0.12 on N.", "energy_eV": {"HSE06": 416.736}, "of_which_Kumagai_Oba_correction_eV": 5.23}, {"method": "HSE06", "charge": -6, "stable_for_fermi_levels_eV": null, "net_spin_μB": 0, "structure": "One Si lies between the sites, with 3 N at 1.68 to 1.80 Å and 1 C at 1.82 Å. One C lies between the sites, with 1 N at 1.51 Å and 3 Si at 1.81 to 1.89 Å. A 4-fold site of Si is empty, 1.50 Å from the Si and 1.77 Å from the C. A 4-fold site of Si is empty, 1.76 Å from the Si and 2.88 Å from the C. The two empty sites are 2.91 Å apart. Those two atoms are 1.82 Å apart. Of the host's other atoms, these have drawn together: N–Si from 3.11 to 1.95 Å.", "energy_eV": {"HSE06": 422.418}, "of_which_Kumagai_Oba_correction_eV": 7.493}], "search": {"charges_tried": [-8, -7, -6, -5, -4, -3, -2, -1, 0, 1, 2, 3, 4], "r2SCAN_relaxations_in_the_small_cell": 906, "r2SCAN_relaxations_in_the_main_cell": 77, "HSE06_relaxations": 32}, "host_crystal": {"lattice": "relaxed in r²SCAN", "primitive_cell_Å": ["0.0000 0.0000 -2.9056", "3.8027 -6.5865 0.0000", "-7.6055 0.0000 0.0000"], "atoms_Å": ["Si -4.0126 -3.9121 -2.1792", "Si 0.2099 -2.6744 -0.7264", "Si 1.3817 -5.4311 -0.7264", "Si -5.1844 -1.1554 -2.1792", "Si -2.2112 -1.5190 -2.1792", "Si -1.5916 -5.0676 -0.7264", "N -3.8027 -2.1955 -2.1792", "N 0.0000 -4.3910 -0.7264", "N -2.4278 -4.6168 -2.1792", "N -1.3750 -1.9697 -0.7264", "N -4.8211 -4.4109 -0.7264", "N 1.0184 -2.1756 -2.1792", "N 1.4094 -6.3806 -2.1792", "N -5.2121 -0.2059 -0.7264"], "static_permittivity_in_r2SCAN_xx_yy_zz": [7.7, 7.7, 7.7], "supercells": {"small": {"atoms": 84, "nearest_image_Å": 9.6}, "main": {"atoms": 168, "nearest_image_Å": 13.2, "matrix": [[0, 2, 1], [0, 1, -1], [-4, -1, 0]], "k_point": [0.105, -0.188, -0.292]}, "large": {"atoms": 336, "nearest_image_Å": 16.3}}}, "notes_on_the_results": {"notes_with_values_in_HSE06_unless_they_name_another_method": ["C_Si(-4) is metastable: in r²SCAN the same atoms are 0.20 eV lower as another defect, which isn't counted and wasn't itself searched. There: One N lies between the sites, with 1 C at 1.28 Å, 2 Si at 1.79 to 2.11 Å and 1 N at 2.21 Å. One C lies 0.39 Å from a 3-fold site of N, with 1 N at 1.28 Å and 2 Si at 1.79 to 1.83 Å. A 4-fold site of Si is empty, 2.39 Å from the N and 1.98 Å from the C. Those two atoms are 1.28 Å apart.", "C_Si(-4) has more electrons than such parts usually hold, near the conduction band, so some may be the host's own.", "C_Si(-4) has a charge correction of 3.4 eV, so its energy is less sure.", "C_Si(+2) has a state in which atoms of the host have joined or left their sites, which isn't counted, whether the host or a guest holds the further holes. It would lie under the less positive charges for a Fermi level below 0.19 eV."]}, "run_times": ["search of many r²SCAN relaxations, four at a time, in the small cell, 13 runs (84 atoms): 403 to 1,796 s each on 16 vCPUs (AMD EPYC).", "r²SCAN relaxation, in the main cell, 78 runs: 46 to 233 s each on 8 vCPUs (AMD EPYC).", "HSE06 band edges, in the primitive cell (14 atoms): 13 s on 32 vCPUs (AMD EPYC).", "r²SCAN band edges, in the primitive cell, 2 runs (14 atoms): 4 to 16 s each on 32 vCPUs (AMD EPYC).", "HSE06 relaxation, in the main cell, 33 runs: 5 to 14 s each on one H100.", "r²SCAN relaxation, in the large cell: 35 s on 32 vCPUs (AMD EPYC).", "r²SCAN relaxation, in the large cell, 8 runs: 5 to 9 s each on one H100.", "PBE0 relaxation, in the main cell, 9 runs: 5 to 8 s each on one H100.", "PBE0 band edges, in the primitive cell (14 atoms): 11 s on 32 vCPUs (AMD EPYC)."]}